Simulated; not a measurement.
{"formula": "LaNiCuAl5", "space_group": "Imm2", "property": "electric field gradients and quadrupole couplings", "method": {"name": "r²SCAN", "program": "our DFT code", "known_error": "In our tests on 74 crystals, 83 quadrupole couplings of various elements lay typically 10% from the measured ones, and within 25% four times in five, though small ones can be far off."}, "notes": ["The gradients are for atoms at rest. Vzz is the tensor's principal value of largest size. A coupling is the size of eQVzz/h, for the isotope's tabulated quadrupole moment Q (Stone, IAEA, INDC(NDS)-0833, 2021). A site's number counts its element's sites in the structure's order.", "The gradient at Ni is less sure than the known error says. In our repeats of gradients over 0.3 × 10²¹ V/m² that passed our other checks, our DFT code's and VASP's sizes differed by over a quarter at 17 of 48 sites of Ni and 12 of 44 of Ir, against 4% of all others.", "At La, Ni, Al1, Al2 and Al3, a coarser mesh of k-points may change the gradient by up to a quarter, or by 0.04 × 10²¹ V/m² where it is small."], "structure": {"cell": {"a": 4.028, "b": 7.092, "c": 9.655}, "sites": [["La", "2a", 0, 0, 0], ["Ni", "2b", 0, 0.5, 0.2378], ["Cu", "2b", 0, 0.5, 0.7583], ["Al", "2b", 0, 0.5, 0.0018], ["Al", "4d", 0, 0.1836, 0.659], ["Al", "4d", 0, 0.1924, 0.3446]], "relaxed_in": "r²SCAN", "starting_structure": "a calculated one from the Open Quantum Materials Database"}, "values": {"sites": {"La": {"Vzz_1e21_V_per_m2": 11.6, "asymmetry": 0.07, "isotope": "139La", "quadrupole_coupling_size_MHz": 57.9, "highest_NQR_line_MHz": 12.4}, "Ni": {"Vzz_1e21_V_per_m2": 1.98, "asymmetry": 0.76, "isotope": "61Ni", "quadrupole_coupling_size_MHz": 7.74, "highest_NQR_line_MHz": 4.22}, "Cu": {"Vzz_1e21_V_per_m2": 1.16, "asymmetry": 0.3, "Vzz_axis": "along b", "isotope": "63Cu", "quadrupole_coupling_size_MHz": 6.18, "highest_NQR_line_MHz": 3.13}, "Al1": {"Vzz_1e21_V_per_m2": -3.85, "asymmetry": 0.07, "isotope": "27Al", "quadrupole_coupling_size_MHz": 13.7, "highest_NQR_line_MHz": 4.1}, "Al2": {"Vzz_1e21_V_per_m2": 2.06, "asymmetry": 0.77, "isotope": "27Al", "quadrupole_coupling_size_MHz": 7.31, "highest_NQR_line_MHz": 2.01}, "Al3": {"Vzz_1e21_V_per_m2": -1.88, "asymmetry": 0.36, "isotope": "27Al", "quadrupole_coupling_size_MHz": 6.67, "highest_NQR_line_MHz": 1.95}}}, "ground_state": {"method": "r²SCAN", "program": "our DFT code", "energy_above_hull_meV_per_atom": 0, "magnetic_order": "none"}, "notes_on_the_results": {"notes": ["By Löwdin's projections, Cu's d orbitals hold 9.68 electrons, and dxy + dx²−y² − (dxz + dyz)/2 − dz² is +0.01, with z along the axis of Vzz. These counts move charge from anions to cations, so they compare only between sites with like neighbours, and to about 0.03 electron. A positive imbalance makes Vzz more positive, but uneven p orbitals, which aren't counted, often outweigh it."]}, "run_times": {"this_property": ["Our DFT code, r²SCAN single point with electric field gradients, 2 runs (8 atoms): 19 s (1,536 k-points) and 27 s (2,880 k-points) on 16 vCPUs (AMD EPYC).", "Our DFT code, r²SCAN single point (8 atoms, 720 k-points): 34 s on 4 vCPUs (AMD EPYC).", "Together these used 15 vCPU-minutes."]}}